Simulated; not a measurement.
{"formula": "NiIr2F8", "space_group": "C2/m", "property": "orbital make-up of the electronic states", "method": {"name": "r²SCAN+U (U = 2.4 eV on Ni), with Löwdin's projections of the states", "program": "our DFT code", "known_error": "In our tests on eleven compounds of Cr to Ni, VASP's U, which acts on other orbitals than our DFT code's, gave the d states 1 to 9 points more of the valence edge, in one made the lowest empty state another band's, and moved the d states' centre up by up to 0.4 eV and the anion's p down by up to 0.6 in the five where those were compared, while another choice of orbitals often changes a share by 10 to 60% of itself."}, "notes": ["Our DFT code projects the states on free atoms' orbitals, made orthogonal by Löwdin's method, and our own script averages over energy, so counts and shares are approximate.", "A shell's centre is the mean energy of the middle 80% of its filled states, over all its element's atoms, and its marks are the means around their 10% and 90% points. Its count includes its share of the bonds, so a formally empty shell has one too.", "What a shell has below the lowest energy that is counted, as in the 2s bands of N, O and F, is left out, so its count can be short.", "Energies are from the valence-band top, and states are counted down to −12 eV. A shell may have gaps between its marks, so its centre is a mean and needn't be a level. Weight in a distant band can pull a mark far out, and the centre too.", "The U lowers the filled states of the shell that it acts on and raises the empty ones, so these figures depend on its size.", "The shares of the highest filled and the lowest empty state are means over any states that are degenerate with them. Those within 0.3 eV can differ, since a flatter band nearby can outweigh that state.", "The rest of the states lies in shells that aren't named, such as most elements' outer s, or in no orbital, as between the atoms. Most metals' empty p shells aren't projected on, so their neighbours' counts and shares take in part of that weight.", "These states are calculated without spin–orbit coupling, which would split Ir 5d.", "The remaining notes are on the crystal's structure and ground state.", "The magnetic orders were compared without spin–orbit coupling, which is strong on Ir, and can change which is lowest.", "r²SCAN+U can choose the wrong magnetic order, or give one to a crystal that really has none."], "caution": "The crystal's structure or ground state is in some doubt; see the notes after the results.", "values": {"filled_shells": {"Ni 3d": {"electrons_per_atom": 8.1, "centre_eV": -3.43, "lower_mark_eV": -6.1, "upper_mark_eV": -2.0}, "Ir 5d": {"electrons_per_atom": 6.7, "centre_eV": -3.43, "lower_mark_eV": -7.3, "upper_mark_eV": -0.4}, "F 2p": {"electrons_per_atom": 5.6, "centre_eV": -4.72, "lower_mark_eV": -7.4, "upper_mark_eV": -2.1}}, "shares_within_0.3_eV_of_the_valence_band_top_percent": {"Ir 5d": 66, "F 2p": 33, "the rest": 1}, "shares_within_0.3_eV_of_the_conduction_band_bottom_percent": {"Ir 5d": 82, "F 2p": 15, "the rest": 3}, "shares_of_the_highest_filled_state_percent": {"Ir 5d": 67, "F 2p": 33, "the rest": 1}, "shares_of_the_lowest_empty_state_percent": {"Ir 5d": 84, "F 2p": 13, "the rest": 3}}, "structure": {"cell": {"a": 9.468, "b": 7.189, "c": 3.975, "beta": 107.47}, "sites": [["Ni", "2a", 0, 0, 0], ["Ir", "4i", 0.3698, 0, 0.868], ["F", "4i", 0.137, 0, 0.6948], ["F", "4i", 0.3573, 0, 0.3629], ["F", "8j", 0.1377, 0.2296, 0.1687]], "relaxed_in": "r²SCAN+U (U = 2.4 eV on Ni)", "starting_structure": "a calculated one from the Alexandria database"}, "ground_state": {"method": "r²SCAN+U", "program": "our DFT code", "energy_above_hull_meV_per_atom": 181, "magnetic_order": "antiferromagnetic"}, "notes_on_the_results": {"notes": ["The remaining notes are on the crystal's structure and ground state.", "Against the structure on which the magnetic orders were first compared, the lowest one's relaxation shifts atoms by up to 0.04 Å.", "The electrons with a U may settle in several states, and this is the lowest that a search found in this cell.", "The crystal has moments on Ir, which has no U, and in our tests on such compounds the gap in r²SCAN+U was typically a third of HSE06's."]}, "run_times": {"this_property": ["Our DFT code, r²SCAN+U single point with density of states (22 atoms, 6×6×6 k-mesh, 11×11×11 k-mesh for the density of states, spin-polarised): 2.2 min on 16 vCPUs (AMD EPYC)."]}}